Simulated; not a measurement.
{"formula": "VPt4Zn3", "space_group": "P4/mmm", "property": "Bader charges", "method": {"name": "r²SCAN, with Bader's analysis of the density", "program": "our DFT code", "known_error": "In our tests on over 100 crystals, our DFT code's and VASP's mean charges of an element differed by 0.01 e in the median, and by about 0.3 e at most, in perchlorates, where our DFT code's match a calculation with all the electrons."}, "notes": ["Sites are numbered by element in the order of the structure's list, and are given only where an element's atoms differ by 0.05 e or more.", "A Bader charge is not an oxidation state: in a salt it's usually smaller, and in an alloy it also counts how the atoms share the space.", "Our own script averages the atoms' charges, and gives any maximum of the density on a bond between two like atoms of a non-metal or metalloid to those atoms.", "Electrons between the atoms, as in an electride, count as an atom's unless the density has a maximum there.", "The values leave out spin–orbit coupling.", "The remaining notes are on the crystal's structure and ground state.", "r²SCAN can give a metal moments that are too large, or that the real one lacks, and can choose the wrong order."], "values": {"mean_charges_e": {"V": 1.23, "Pt": -0.79, "Zn": 0.64}, "charges_of_unlike_sites_e": {"Pt1": -0.9, "Pt2": -0.67}, "mean_basin_volumes_Å3": {"V": 9.7, "Pt": 18.4, "Zn": 10.2}}, "structure": {"cell": {"a": 2.822, "c": 14.316}, "sites": [["V", "1a", 0, 0, 0], ["Pt", "2h", 0.5, 0.5, 0.1275], ["Pt", "2h", 0.5, 0.5, 0.3764], ["Zn", "1b", 0, 0, 0.5], ["Zn", "2g", 0, 0, 0.2542]], "relaxed_in": "r²SCAN", "starting_structure": "a calculated one from the Alexandria database"}, "ground_state": {"method": "r²SCAN", "program": "our DFT code", "energy_above_hull_meV_per_atom": 9, "magnetic_order": "antiferromagnetic"}, "run_times": {"this_property": ["Our DFT code, r²SCAN single point with Bader charges (16 atoms, 648 k-points, spin-polarised): 2.2 min on 16 vCPUs (AMD EPYC)."]}}